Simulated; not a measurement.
{"formula": "Y4Pt3Si", "space_group": "Pmm2", "property": "Bader charges", "method": {"name": "r²SCAN, with Bader's analysis of the density", "program": "our DFT code", "known_error": "In our tests on over 100 crystals, our DFT code's and VASP's mean charges of an element differed by 0.01 e in the median, and by about 0.3 e at most, in perchlorates, where our DFT code's match a calculation with all the electrons."}, "notes": ["Sites are numbered by element in the order of the structure's list, and are given only where an element's atoms differ by 0.05 e or more.", "A Bader charge is not an oxidation state: in a salt it's usually smaller, and in an alloy it also counts how the atoms share the space.", "Our own script averages the atoms' charges, and gives any maximum of the density on a bond between two like atoms of a non-metal or metalloid to those atoms.", "Electrons between the atoms, as in an electride, count as an atom's unless the density has a maximum there.", "The values leave out spin–orbit coupling."], "values": {"mean_charges_e": {"Y": 1.72, "Pt": -1.85, "Si": -1.35}, "charges_of_unlike_sites_e": {"Y1": 1.67, "Y2": 1.74, "Y3": 1.75, "Y4": 1.74, "Pt1": -1.78, "Pt2": -1.76, "Pt3": -2.01}, "mean_basin_volumes_Å3": {"Y": 15.5, "Pt": 29.9, "Si": 26.4}}, "structure": {"cell": {"a": 3.946, "b": 4.221, "c": 10.708}, "sites": [["Y", "1a", 0, 0, 0], ["Y", "1b", 0, 0.5, 0.2801], ["Y", "1c", 0.5, 0, 0.4949], ["Y", "1d", 0.5, 0.5, 0.7801], ["Pt", "1a", 0, 0, 0.728], ["Pt", "1b", 0, 0.5, 0.5537], ["Pt", "1c", 0.5, 0, 0.2149], ["Si", "1d", 0.5, 0.5, 0.0642]], "relaxed_in": "r²SCAN", "starting_structure": "a calculated one from the Alexandria database"}, "ground_state": {"method": "r²SCAN", "program": "our DFT code", "energy_above_hull_meV_per_atom": 19, "magnetic_order": "none"}, "run_times": {"this_property": ["Our DFT code, r²SCAN single point with Bader charges (8 atoms, 528 k-points): 37 s on 4 vCPUs (AMD EPYC)."]}}